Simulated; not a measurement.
{"formula": "Zn3BeTe4", "space_group": "I-42m", "property": "refractive index and optical absorption", "method": {"name": "r²SCAN+rVV10 by independent particles, moved to HSE06's gap, without excitons, local fields, phonons or spin–orbit coupling", "program": "dft", "known_error": "In our tests on 54 crystals with direct gaps over 1.2 eV, it missed the refractive index measured below the gap by 3% on average, while Abbe numbers were about a quarter too high, and absorption near the edge was often only half the measured."}, "notes": ["The onsets share the error of HSE06's gap. In our tests on 150 semiconductors to which it gave 1 to 4 eV, HSE06 missed the measured gap by 0.3 eV on average, and was up to about 1 eV too narrow in ionic ones.", "The remaining notes are on the crystal's structure and ground state.", "The gap in r²SCAN+rVV10 is typically 20 to 30% too narrow, by our tests.", "With spin–orbit coupling a gap in r²SCAN+rVV10 is usually too narrow, so it needn't be nearer the real one than the gap without."], "caution": "Some of these results are doubtful; see the notes after them.", "structure": {"cell": {"a": 5.972, "c": 11.918}, "sites": [["Zn", "2a", 0, 0, 0], ["Zn", "4d", 0, 0.5, 0.25], ["Be", "2b", 0, 0, 0.5], ["Te", "8i", 0.2368, 0.2368, 0.3802]], "relaxed_in": "r²SCAN+rVV10", "starting_structure": "a calculated one from the Alexandria database"}, "values": {"refractive_index_at_long_wavelengths": 2.7, "electronic_permittivity": 7.31, "refractive_index_at_589_nm": 2.93, "refractive_index_at_589_nm_by_polarisation": {"across c": 2.93, "along c": 2.92}, "birefringence_at_long_wavelengths": 0.009, "birefringence_at_589_nm": 0.013, "abbe_number": 9.6, "onset_of_direct_absorption_at_1_per_μm_eV": 2.85, "onset_above_band_gap_eV": 0.07, "onset_of_direct_absorption_at_10_per_μm_eV": 3.54, "direct_absorption_at_589_nm_per_μm": 0, "efficiency_of_an_ideal_solar_cell_0.5_μm_thick_by_direct_absorption_percent": 6.0}, "ground_state": {"method": "r²SCAN+rVV10", "program": "dft", "energy_above_hull_meV_per_atom": 6, "magnetic_order": "none"}, "notes_on_the_results": {"notes": ["Every transition is moved up by 0.46 eV, which makes the least direct gap 2.81 eV, as in HSE06. The band gap in HSE06 is 2.79 eV, and without phonons nothing is absorbed between the two.", "The transition across r²SCAN+rVV10's least direct gap, at Γ, is allowed: its Kane energy 2|p|²/m is 10.10 eV, as a mean over polarisations (15 across c and 0.00 along c). That is summed over the 2 transitions within about 0.03 eV of the lowest. Another strong transition lies only 0.04 eV higher, and isn't counted.", "The polarisations' onsets lie close together: their spread, from where one reaches 1 per μm to where all do, is 0.05 eV.", "Up to 10 eV, the mean ε₂, smoothed, has a peak of 20 at 5.3 eV.", "Sunlight (AM1.5G) offers 3.2 mA/cm² above the band gap of 2.79 eV, of which a film 500 nm thick on a mirror, with no reflection at its front, absorbs 2.6. With only the radiative loss of a perfect absorber with that gap, a film's efficiency would be 6.0%.", "Spin–orbit coupling, which is left out, narrows the least direct gap by 0.31 eV, and may move the onsets by as much. The Abbe number would be lower, with the edge so near to blue light. A solar cell's efficiency could be far from this one."]}, "run_times": {"this_property": ["HSE06 single point with band energies (8 atoms, 75 k-points, bands at 5 k-points): 35 s on 16 vCPUs (AMD EPYC).", "r²SCAN+rVV10 single point with independent-particle optics, 2 runs (8 atoms, 75 k-points): 17 s (1 k-point for the optics, 15 empty bands) and 62 s (39 empty bands) on 4 vCPUs (AMD EPYC).", "Together these used 15 vCPU-minutes."]}}